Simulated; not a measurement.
{"formula": "CuFeCrSe4", "space_group": "P4_122", "property": "magnetic moments under pressure", "method": {"name": "r²SCAN, from cells of slightly less and more volume with the shape and atoms relaxed, at 0 K", "program": "dft", "known_error": "In our tests of r²SCAN on three strongly magnetic metals, the net moment's fall with pressure was within 12% of the measured one in two of them, but three times too small in YFe₂, and in 29 crystals whose d ln m/d ln V was 1 or more, another meta-GGA found no magnetic order in half, and typically differed by a factor of two in the rest."}, "notes": ["The remaining notes are on the crystal's structure and ground state.", "Without a U, r²SCAN can turn an insulating sulfide or selenide with moments into a metal, as r²SCAN did GaV₄S₈ in our tests, though most such metals had no gap in HSE06 either.", "r²SCAN can give a metal moments that are too large, or that the real one lacks, and can choose the wrong order."], "caution": "The crystal's structure or ground state is in some doubt; see the notes after the results.", "structure": {"cell": {"a": 7.278, "c": 10.279}, "sites": [["Cu", "4c", 0.246, 0.246, 0.375], ["Fe", "4a", 0, 0.2509, 0], ["Cr", "4b", 0.5, 0.2489, 0], ["Se", "8d", 0.016, 0.244, 0.7616], ["Se", "8d", 0.2456, 0.4835, 0.9951]], "relaxed_in": "r²SCAN", "starting_structure": "a calculated one from the Open Quantum Materials Database"}, "values": {"log_moment_slope_with_log_volume": 1.22, "hydrostatic_bulk_modulus_GPa": 75.6}, "ground_state": {"method": "r²SCAN", "program": "dft", "energy_above_hull_meV_per_atom": 41, "magnetic_order": "antiferromagnetic", "kind_of_order_is_decided_in_this_method": false}, "notes_on_the_results": {"notes": ["With 2% less and more volume (steps of 0.02 in ln V), and the shape and atoms relaxed, in the same magnetic order, the pressure changes by +1.58 and −1.45 GPa, which is a bulk modulus of 75.6 GPa. Each 1% of volume changes a by 0.34% and c by 0.32%.", "The integral of the spin density's size, which is 0.89 μB per atom, changes by −2.46% when squeezed and by +2.41% when stretched, so d ln m/d ln V is 1.22.", "The remaining notes are on the crystal's structure and ground state.", "The magnetic order is undecided, since the lowest states are too close to rank with confidence.", "In its magnetic order, a distortion shifts atoms by up to 0.02 Å, which is averaged out in the structure that is given."]}, "run_times": {"this_property": ["r²SCAN relaxation in a fixed cell, 5 runs (56 atoms, 105 k-points, spin-polarised): from 7.3 min (3 steps) to 15 min (5 steps) on 32 vCPUs (Intel Xeon), summing to 55 min.", "r²SCAN relaxation in a fixed cell, 2 runs (56 atoms, 105 k-points, spin-polarised): 9.0 min (1 step) and 12 min (3 steps) on 16 vCPUs (Intel Xeon).", "Together these used 35 vCPU-hours."]}}